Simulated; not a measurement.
{"formula": "ZnInGaO4", "space_group": "R3m", "property": "point defect", "of": {"defect": "Sb on Ga's site"}, "method": {"name": "HSE06 supercell at one k-point, with the atoms relaxed from where r²SCAN left them after a search in PBEsol, and corrected for its size, with r²SCAN's changes of energy in a larger supercell of 175 atoms", "program": "VASP 6.6.1, with our DFT code for the band gap and the permittivities, and pydefect 0.10.1 for the correction", "known_error": "This sort of defect wasn't checked systematically, but donors' levels deeper than 0.1 eV were 0.3 eV from measured ones on average, and anion vacancies' 0.5 eV; those tests had no larger supercell and no relaxation in the hybrid. This method failed a later check on impurities of many sorts, though it would have passed without the cases in Ge. It missed 11 of 52 measured levels, and we allowed at most a fifth. With each missed one put at a band edge, it was off by 17% of the gap on average, and a guess of mid-gap by 24%. That leaves out 54 more, which it hadn't settled or hadn't been run for. Of the 33 in hosts other than Ge it missed 2, and was off by 9%, against that guess's 24%."}, "notes": ["Charges from +2 to 0 were calculated, in a supercell of 63 atoms whose images lie 9.9 Å apart. There, at one mean-value k-point, away from Γ, VASP relaxed eleven defect structures with PBEsol, and then, with r²SCAN, the best at each charge that the defect held. A relaxation stops, often at its first step in the second functional, once it is predicted to gain under 4 meV more in the first or 8 meV in the second, and that gain is counted. One that runs out of steps may have up to 50 meV left. The size correction (after Kumagai and Oba) uses a static permittivity of 9.4 to 13.0 by axis.", "Only the nearest neighbours are listed, so longer bonds may be left out.", "The remaining notes are on the crystal's structure and ground state.", "The gap of an oxide of Zn, Cd, In or tetravalent Sn in r²SCAN is often half the real one."], "caution": "Some of these results are doubtful; see the notes after them.", "values": {"host_band_gap_eV": 3.03, "stable_charges": null, "transition_levels": [{"charges": "+2/+1", "above_valence_band_eV": null, "below_conduction_band_eV": null}, {"charges": "+1/0", "above_valence_band_eV": null, "below_conduction_band_eV": null}]}, "structure": {"cell": {"a": 3.311, "c": 25.764}, "sites": [["Zn", "3a", 0, 0, 0], ["In", "3a", 0, 0, 0.2157], ["Ga", "3a", 0, 0, 0.4316], ["O", "3a", 0, 0, 0.0977], ["O", "3a", 0, 0, 0.3553], ["O", "3a", 0, 0, 0.5074], ["O", "3a", 0, 0, 0.9235]], "relaxed_in": "r²SCAN", "starting_structure": "a calculated one from the Materials Project"}, "ground_state": {"method": "r²SCAN", "program": "our DFT code", "energy_above_hull_meV_per_atom": 22, "magnetic_order": "none"}, "notes_on_the_results": {"notes": ["VASP then relaxed the perfect cell and four of the defect's structures in HSE06, on the same lattice. The perfect cell's atoms moved by up to 0.02 Å, which gained 0.02 eV, and the defect's structures were given the same moves beforehand. The valence-band top is the perfect cell's highest level, moved by r²SCAN's step from its k-point to the true top. The gap of 3.03 eV is HSE06's by our DFT code on r²SCAN's structure, plus the 0.02 eV by which relaxing widened it at the cell's k-point.", "With r²SCAN, VASP also relaxed the states that are stable or nearly so in a larger supercell, of 175 atoms whose images lie 12.8 Å apart, and corrected them likewise. That changed their energies by 0.00 eV at +2, −0.02 eV at +1 and −0.09 eV at 0. HSE06 wasn't run in that cell, and its energies at those charges are given the same changes.", "As the Fermi level rises through the gap, the defect's charge seems to go from +2 to +1, then 0. (+2/+1) isn't settled: at a charge of +1, the study in r²SCAN, with self-interaction taken out, traps its electron, and the hybrid binds it less than that study does, and by under 0.6 eV if at all, starting from a structure from that study. Whatever that state's energy, the charges +2 and 0 cross 2.68 eV above the valence-band top and 0.35 eV below the conduction-band bottom. (+1/0) isn't settled: at a charge of +1, the study in r²SCAN, with self-interaction taken out, traps its electron, and the hybrid binds it less than that study does, and by under 0.6 eV if at all, starting from a structure from that study. The charge of 0 may not be stable at all, since the state at a charge of +1 may lie lower. No negative state was found to be stable in the gap.", "Counting from the valence-band top, the study from r²SCAN's energies, in HSE06's gap of 3.01 eV on r²SCAN's structure, has (+2/+1) at 2.17 eV; (+1/0) unsettled at 2.99 eV. That study's energy at a charge of +1 isn't plain r²SCAN's, whose self-interaction tends to spread a carrier. The trapped electron's energy is taken from its orbital, as calculated in the same structure without that carrier. Not all of that study's levels are settled.", "At a charge of +2, it has 5 O at 1.91 to 1.94 Å, where Ga had 5 O at 1.91 to 1.97 Å. At a charge of 0, it has 5 O at 2.08 to 2.14 Å, where Ga had 5 O at 1.91 to 1.97 Å.", "The defect's own relaxation in HSE06 gained 0.01 eV at +2 and 0.01 eV at 0. With self-interaction taken out, the study in r²SCAN traps an electron 0.84 eV from the conduction-band bottom, at a charge of +1. Methods can differ by half an eV or more on such a carrier, even on one structure.", "No run was made at a negative charge, since the search stops where PBEsol shows no level of the defect's own for more electrons, so such a state isn't ruled out.", "These further numbers aren't settled. A state at a charge of +1 isn't counted, since a carrier is bound less than in r²SCAN with its self-interaction taken out. If it is counted, then by HSE06's own states, at +2, +1 and 0, (+2/+1) lies 0.38 eV below the conduction-band bottom, and (+1/0) lies 0.33 eV below the conduction-band bottom.", "HSE06 often makes so wide a gap too narrow, by a few tenths of an eV or, in the widest, by over 2 eV, so levels may lie further from one edge or both than is given, and one just inside the true gap may be missed.", "No functional gave this defect settled charges or levels, so there are none to compare.", "Across a series of dopants on Ga's site in this crystal, r²SCAN and HSE06 agree on the trend of the levels that both give as values. Among 9 dopants, 36 pairs of those levels have the same charges and lie at least 5% of the gap apart in some functional, and both put 36 of these pairs in the same order. That leaves out any level that one of them doesn't settle, on which they may agree less. On whether a dopant can turn positive, negative, both or neither anywhere in the gap, they agree for 14 of the 14 whose stable charges both give. DD-RSH-CAM has too few of those levels to be compared."]}, "run_times": {"this_property": ["Our DFT code, r²SCAN single point (7 atoms, 121 k-points): 4 s on 4 vCPUs (AMD EPYC).", "Our DFT code, HSE06 single point with band energies (7 atoms, 121 k-points, bands at 3 k-points): 31 s on 16 vCPUs (AMD EPYC).", "Our DFT code, r²SCAN single point with band energies (7 atoms, 432 k-points, bands at 4 k-points): 5 s on 4 vCPUs (AMD EPYC).", "Our DFT code, r²SCAN DFPT Γ-point phonons, permittivity and Born charges with their ground state (7 atoms, 256 k-points, further k-points of its own for the field's response): 15 s on 16 vCPUs (AMD EPYC).", "pydefect, finite-size charge corrections, 20 runs: 1 to 4 s each on 4 vCPUs (AMD EPYC), summing to 42 s.", "Its runs, timed or not, include those on the perfect crystal, and the semilocal search for the defect's structures."]}}